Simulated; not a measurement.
{"formula": "Ca4AlTi3Si4O19F", "space_group": "P-1", "property": "relaxed structure and formation energy", "method": {"name": "r²SCAN", "program": "dft", "known_error": "On oxides and halides in our tests, it missed measured formation enthalpies by 0.07 eV per atom and volumes by 1% on average. Its competing phases and elements may have used any of our builds. Put on one zero, their energies agreed within 0.13 meV per atom in nine of ten, but about one magnetic run in fifty ended in another state."}, "notes": ["A learned potential took the relaxation's first steps, and DFT finished it. No distortion of lower symmetry was looked for, except any that an order of spins or orbitals brings, so the crystal may be unstable against one.", "The hull is built from a list of measured and predicted phases of these elements, in the same method. Most of those were relaxed by a learned potential and then loosely by DFT, which in a few left the potential's cell as it was.", "In our tests the cohesive energies of 22 transition metals missed by 0.4 eV per atom on average, and a compound carries its elements' errors in proportion.", "A label such as Ca1 counts that element's sites, in the structure's order.", "Our list of phases has no other structure of this formula, so none was compared.", "The relaxed crystal is itself among the listed phases, one from the Materials Project.", "In a wide-gap oxide of Ti, V, Nb, Ta, Mo or W, the gap in r²SCAN is typically 0 to 15% below the measured edge of absorption, by our tests."], "caution": "Some of these results are doubtful; see the notes after them.", "structure": {"cell": {"a": 5.418, "b": 7.016, "c": 19.793, "alpha": 89.07, "beta": 83.59, "gamma": 75.81}, "sites": [["Ca", "2i", 0.0874, 0.3293, 0.417], ["Ca", "2i", 0.1623, 0.4204, 0.8355], ["Ca", "2i", 0.3364, 0.0828, 0.6692], ["Ca", "2i", 0.4194, 0.1641, 0.0815], ["Al", "1a", 0, 0, 0], ["Al", "1c", 0, 0.5, 0], ["Ti", "1f", 0.5, 0, 0.5], ["Ti", "1h", 0.5, 0.5, 0.5], ["Ti", "2i", 0.2509, 0.2472, 0.2483], ["Ti", "2i", 0.2512, 0.7468, 0.2473], ["Si", "2i", 0.1019, 0.8289, 0.4193], ["Si", "2i", 0.1439, 0.9249, 0.8338], ["Si", "2i", 0.3508, 0.5818, 0.6717], ["Si", "2i", 0.3965, 0.6689, 0.0754], ["O", "2i", 0.0652, 0.2077, 0.1681], ["O", "2i", 0.0662, 0.7278, 0.6892], ["O", "2i", 0.0913, 0.1088, 0.7811], ["O", "2i", 0.0951, 0.7438, 0.3434], ["O", "2i", 0.1494, 0.0043, 0.9104], ["O", "2i", 0.158, 0.6448, 0.4718], ["O", "2i", 0.1611, 0.514, 0.2306], ["O", "2i", 0.1827, 0.0254, 0.563], ["O", "2i", 0.1861, 0.5358, 0.0736], ["O", "2i", 0.3097, 0.4631, 0.9423], ["O", "2i", 0.3122, 0.9608, 0.4206], ["O", "2i", 0.3278, 0.8617, 0.026], ["O", "2i", 0.3407, 0.9791, 0.265], ["O", "2i", 0.3445, 0.4968, 0.5958], ["O", "2i", 0.4025, 0.7497, 0.1523], ["O", "2i", 0.4068, 0.3978, 0.7241], ["O", "2i", 0.41, 0.2678, 0.4827], ["O", "2i", 0.4295, 0.7799, 0.8154], ["O", "2i", 0.4392, 0.2861, 0.3271], ["F", "2i", 0.0797, 0.2337, 0.018]], "relaxed_in": "r²SCAN", "before_relaxation": {"source": "a calculated one from the Materials Project", "space_group": "P-1", "cell": {"a": 5.476, "b": 7.111, "c": 19.991, "alpha": 89.26, "beta": 83.74, "gamma": 75.59}, "sites": [["Ca", "2i", 0.0891, 0.3307, 0.4172], ["Ca", "2i", 0.1608, 0.418, 0.8352], ["Ca", "2i", 0.3381, 0.0819, 0.6694], ["Ca", "2i", 0.4196, 0.1653, 0.0818], ["Al", "1a", 0, 0, 0], ["Al", "1c", 0, 0.5, 0], ["Ti", "1f", 0.5, 0, 0.5], ["Ti", "1h", 0.5, 0.5, 0.5], ["Ti", "2i", 0.2501, 0.2502, 0.2484], ["Ti", "2i", 0.2517, 0.7494, 0.2474], ["Si", "2i", 0.1014, 0.8292, 0.4192], ["Si", "2i", 0.144, 0.9235, 0.8338], ["Si", "2i", 0.3505, 0.5806, 0.6715], ["Si", "2i", 0.3973, 0.6688, 0.0753], ["O", "2i", 0.0632, 0.2096, 0.1685], ["O", "2i", 0.0643, 0.7246, 0.6888], ["O", "2i", 0.091, 0.108, 0.7816], ["O", "2i", 0.094, 0.7466, 0.343], ["O", "2i", 0.1501, 0.0009, 0.9106], ["O", "2i", 0.1581, 0.6446, 0.4713], ["O", "2i", 0.1617, 0.5148, 0.2311], ["O", "2i", 0.1849, 0.0278, 0.5631], ["O", "2i", 0.1878, 0.5357, 0.0734], ["O", "2i", 0.3077, 0.4617, 0.9419], ["O", "2i", 0.3099, 0.9615, 0.4209], ["O", "2i", 0.3277, 0.8612, 0.0262], ["O", "2i", 0.3383, 0.9802, 0.2651], ["O", "2i", 0.3441, 0.4978, 0.5953], ["O", "2i", 0.4027, 0.7478, 0.1527], ["O", "2i", 0.4071, 0.3964, 0.7235], ["O", "2i", 0.4121, 0.2676, 0.4828], ["O", "2i", 0.4313, 0.7812, 0.8153], ["O", "2i", 0.4414, 0.2866, 0.327], ["F", "2i", 0.0812, 0.2335, 0.0179]]}}, "values": {"formation_energy_eV_per_atom": -3.349, "energy_above_hull_meV_per_atom": 3, "cohesive_energy_eV_per_atom": 6.46, "band_gap_eV": 3.54, "density_g_per_cm3": 3.51, "volume_Å3_per_atom": 11.33, "magnetic_order": "none", "dimensions_of_bonding": 3, "is_polar": false, "nearest_neighbours_Å": {"Si–O": 1.63, "Al–F": 1.84, "Ti–O": 1.85, "Ca–O": 2.25, "Ca–F": 2.29}, "neighbours": {"Ca1, Ca2 and Ca3": "9 O (7 at 2.25 to 2.61 and 2 at 3.18 to 3.27 Å) and 1 Si at 3.04 to 3.06 Å [2 more O at 3.53 to 3.59 Å]", "Ca4": "1 F at 2.29 Å, 8 O (6 at 2.35 to 2.62 and 2 at 3.22 to 3.30 Å) and 1 Si at 2.99 Å [2 more O at 3.45 to 3.55 Å]", "Al1 and Al2": "2 F at 1.84 to 1.85 Å and 4 O at 1.87 to 1.92 Å [AlF₂O₄ octahedron]", "Ti1, Ti2, Ti3 and Ti4": "6 O at 1.85 to 2.03 Å [TiO₆ octahedron]", "Si1, Si2, Si3 and Si4": "4 O at 1.63 to 1.65 Å [SiO₄ tetrahedron, angles 102 to 113°]", "O1, O3, O6, O11, O16 and O19": "1 Si at 1.63 to 1.64 Å, 1 Ti at 2.01 to 2.03 Å (Si–O–Ti 127°) and 2 Ca at 2.39 to 2.61 Å", "O2, O4, O8, O14, O15 and O18": "1 Si at 1.63 to 1.64 Å, 1 Ti at 1.97 to 2.00 Å (Si–O–Ti 141 to 144°) and 2 Ca (1 at 2.35 to 2.42 and 1 at 3.18 to 3.24 Å)", "O5 and O10": "1 Si at 1.63 to 1.64 Å, 1 Al at 1.87 to 1.89 Å (Si–O–Al 143 to 147°) and 1 Ca at 2.37 to 2.39 Å", "O7, O13 and O17": "2 Ti at 1.85 to 1.86 Å (141 to 142° apart) and 1 Ca at 2.25 to 2.26 Å", "O9 and O12": "1 Si at 1.65 Å, 1 Al at 1.91 to 1.92 Å (Si–O–Al 128 to 129°) and 2 Ca at 2.38 to 2.62 Å", "F": "2 Al at 1.84 and 1.85 Å (143° apart) and 1 Ca at 2.29 Å"}, "shortest_distances_of_other_pairs_Å": {"Al–Si": 3.2, "Ti–Si": 3.27, "Ca–Al": 3.3, "Ca–Ti": 3.34, "Ti–Ti": 3.51, "Al–Al": 3.51, "Si–Si": 3.74, "Ca–Ca": 3.89}, "lowest_mixture_of_other_formulas": [{"formula": "CaTiSiO5", "space_group": "P2_1/c", "share_of_atoms": 0.5, "formation_energy_eV_per_atom": -3.323, "structure_is_from": "the Materials Project"}, {"formula": "Ca2AlTiSi2O9F", "space_group": "P1", "share_of_atoms": 0.5, "formation_energy_eV_per_atom": -3.381, "structure_is_from": "the Materials Project"}], "energy_above_that_mixture_meV_per_atom": 3}, "notes_on_the_results": {"notes": ["Through their 9 O, Ca1 and Ca3 each share edges with 4 Ca, 4 Ti and 3 Si, and corners with 2 Ti and 2 Si. Through its 9 O, Ca2 shares edges with 4 Ca, 1 Al, 3 Ti and 3 Si, and corners with 1 Al, 1 Ti and 2 Si. Through its 8 O and 1 F, Ca4 shares edges with 4 Ca, 3 Al, 1 Ti and 3 Si, and corners with 1 Al, 1 Ti and 2 Si. Through its 4 O and 2 F, each Al shares edges with 4 Ca, and corners with 2 Ca, 2 Al (Al–F–Al 143°) and 4 Si. Through its 6 O, each Ti shares edges with 4 Ca, and corners with 2 Ca, 2 Ti (Ti–O–Ti 141 to 142°) and 4 Si. Through their 4 O, Si1 and Si3 each share edges with 3 Ca, and corners with 2 Ca and 4 Ti. Through its 4 O, Si2 shares edges with 3 Ca, and corners with 2 Ca, 1 Al and 3 Ti. Through its 4 O, Si4 shares edges with 3 Ca, and corners with 2 Ca, 3 Al and 1 Ti.", "The formation energy is relative to fcc Ca, fcc Al, ω-Ti (lower in r²SCAN than its usual form), diamond Si, O₂ molecules and F₂ molecules.", "No moments survive from a start with parallel spins.", "Whether the band gap is direct is left open, since the calculated cell is nearly 4 copies of a smaller one, whose bands it folds together."]}, "run_times": {"relaxation_and_ground_state": ["The learned potential PET-MAD, first guess at the structure, which DFT may not use (64 atoms): 18 s on 4 vCPUs (Intel Xeon).", "r²SCAN single point, 2 runs (64 atoms): 74 s (16 k-points, spin-polarised) and 1.9 min (60 k-points) on 4 vCPUs.", "r²SCAN relaxation (64 atoms, 16 k-points, 5 steps): 31 s on 16 vCPUs (AMD EPYC).", "r²SCAN single point with band energies, 2 runs (64 atoms, 16 k-points): 62 s (bands at 60 k-points) and 67 s (bands at 67 k-points) on 16 vCPUs (AMD EPYC).", "r²SCAN single point with band energies (64 atoms, 16 k-points, bands at 15 k-points): 47 s on 4 vCPUs (Intel Xeon 6975P-C).", "Together these used 60 vCPU-minutes."]}}